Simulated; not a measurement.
{"formula": "Hg2TlBr", "space_group": "Cmcm", "property": "orbital make-up of the electronic states", "method": {"name": "r²SCAN+rVV10, with Löwdin's projections of the states", "program": "our DFT code", "known_error": "In our tests on 61 crystals, our DFT code and VASP agreed within 0.05 eV on a centre and 1 point on a share nine times in ten, but another choice of orbitals often changes a share by 10 to 60% of itself, and typically moves a centre by 0.1 eV, or by 0.3 for an early metal's d and 0.7 for a metal's p."}, "notes": ["Our DFT code projects the states on free atoms' orbitals, made orthogonal by Löwdin's method, and our own script averages over energy, so counts and shares are approximate.", "A shell's centre is the mean energy of the middle 80% of its filled states, over all its element's atoms, and its marks are the means around their 10% and 90% points. Its count includes its share of the bonds, so a formally empty shell has one too.", "Energies are from the Fermi level, and states are counted down to −17 eV. A shell may have gaps between its marks, so its centre is a mean and needn't be a level. Weight in a distant band can pull a mark far out, and the centre too.", "Densities of states are of both spins, and are converged to about 5%, except beside narrow peaks and in dips. Those at the Fermi level are averaged over about 0.1 eV, so beside a steep edge they take in its tail.", "These states are calculated without spin–orbit coupling, which would split Br 4p, Hg 5d and Tl 6p."], "caution": "Some of these results are doubtful; see the notes after them.", "values": {"filled_shells": {"Hg 5d": {"electrons_per_atom": 10.0, "centre_eV": -6.96, "lower_mark_eV": -7.6, "upper_mark_eV": -6.4}, "Tl 6s": {"electrons_per_atom": 1.9, "centre_eV": -5.17, "lower_mark_eV": -7.3, "upper_mark_eV": -1.9}, "Tl 6p": {"electrons_per_atom": 1.1, "centre_eV": null, "lower_mark_eV": null, "upper_mark_eV": -2.4}, "Br 4p": {"electrons_per_atom": 5.4, "centre_eV": -3.22, "lower_mark_eV": -5.3, "upper_mark_eV": -2.0}}, "states_at_the_fermi_level_per_eV_per_atom": 0.099, "mean_states_per_eV_per_atom_in_ranges_from_the_fermi_level": {"−1.5 to 0 eV": 0.1, "−0.3 to 0 eV": 0.063, "0 to 0.3 eV": 0.11, "0 to 1.5 eV": 0.25}, "shares_at_the_fermi_level_percent": {"Tl 6p": 22, "Br 4p": 3, "Tl 6s": 1, "Hg 5d": 1, "the rest": 72}, "states_at_the_fermi_level_per_eV_per_atom_of_its_element": {"Hg 5d": 0.002, "Tl 6s": 0.005, "Tl 6p": 0.089, "Br 4p": 0.014}}, "structure": {"cell": {"a": 4.523, "b": 22.843, "c": 4.605}, "sites": [["Hg", "4c", 0, 0.0552, 0.25], ["Hg", "4c", 0, 0.444, 0.25], ["Tl", "4c", 0, 0.672, 0.25], ["Br", "4c", 0, 0.8083, 0.25]], "relaxed_in": "r²SCAN+rVV10", "starting_structure": "a calculated one from the Alexandria database"}, "ground_state": {"method": "r²SCAN+rVV10", "program": "our DFT code", "energy_above_hull_meV_per_atom": 43, "magnetic_order": "none"}, "notes_on_the_results": {"notes": ["Part of Tl 6p lies far down, among the s bands, which pull its lower mark down to −13.8 eV, and can pull its centre too, which comes out at −4.85 eV, so neither is given as a value.", "Within 1.5 eV of the Fermi level the density of states, per eV and atom and averaged over about 0.1 eV, is highest (0.54) at the upper end of that range. Within 1.5 eV of the Fermi level it is lowest (0.053) at −0.25 eV.", "The rest of the states lies in shells that aren't named, such as most elements' outer s, or in no orbital, as between the atoms. At the Fermi level it is so large that the named shells are a poor description. Most metals' empty p shells aren't projected on, so their neighbours' counts and shares take in part of that weight.", "The remaining notes are on the crystal's structure and ground state.", "The crystal's strongest bonds, judged by their lengths, formed layers before its relaxation, and now form a three-dimensional network."]}, "run_times": {"this_property": ["Our DFT code, r²SCAN+rVV10 single point with density of states (8 atoms, 8×8×8 k-mesh, 3,150-point k-mesh for the density of states): 70 s on 16 vCPUs (Intel Xeon)."]}}